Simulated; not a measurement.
{"molecule": "SiH2(NHtBu)2", "what": "How bis(tert-butylamino)silane (BTBAS) ionises, takes up an electron and breaks into ions, in the gas", "formula": "C8H22N2Si", "ligands": {"NHtBu": "tert-butylamido"}, "about": "Each species is calculated as one molecule in vacuum, in its lowest form found. Molecules are chosen to fill series, and some have never been made.", "series": ["The ions of SiH2X2, in the gas", "The ions of SiHₙ(NHtBu)2, in the gas", "The ions of SiH₄₋ₙ(NHtBu)ₙ, in the gas", "The ions of SiH2(NHtBu)ₙ, in the gas", "Ions by the loss of H from SiH2X2, in the gas", "Ions by the loss of H from SiH₄₋ₙ(NHtBu)ₙ, in the gas", "Ions by the loss of H from SiH2(NHtBu)ₙ, in the gas", "Ions by the loss of X from SiH2X2, in the gas", "Ions by the loss of NHtBu from SiHₙ(NHtBu)2, in the gas"], "method": {"program": "PySCF 2.15.1, with density fitting. Our own code converges most of its orbitals, by direct minimisation, moves the atoms, and does some of its sums in a faster order.", "structures": "Relaxed in ωB97X-D3(BJ) and def2-TZVP (def2-SVP on C and H past 12 atoms), with core potentials beyond Kr, and with diffuse s and p functions for an anion. Differences of its forces gave the harmonic vibrations. Hirshfeld's charges and spins rest on spherical, spin-restricted Hartree–Fock atoms in their ground configurations, with fractional fillings.", "search": "A neutral's shapes, conformers and spins were searched with the learned potential OrbMol-v2, and then with DFT. Each ion was relaxed in its likely spins, first in def2-SVP, from the neutral's structure, from forms that the potential proposed and, with up to 8 atoms, from stretched and bent ones. It's the lowest form that any start reached, even if its bonds changed. Other isomers weren't searched for, and may lie lower.", "energies": "Differences of single points on those structures, with all electrons and scalar relativity (X2C), in x2c-TZVPPall with diffuse s, p and d functions (on H, x2c-TZVPall with a diffuse s). Each electronic state is the lowest found in ωB97X-D3(BJ), and the other methods start from it. Open shells are unrestricted, and so is a singlet where that was found to lower it. The main method is ωB97M-V, whose VV10 term is added after convergence, and B2GP-PLYP is a double hybrid. Each species has the spin that is lowest in ωB97M-V, unless all three other functionals put another lower. PBE0, and r²SCAN more so, tend to spread a hole or an extra electron too widely, which makes such ions too stable. An anion counts only if it holds its electron, in ωB97M-V and at its own structure, since the energy of one that doesn't depends on the basis.", "shared_terms": "Every method's value includes the same spin–orbit shift, from two-component X2C with Boettger's screening, in a split-valence basis, with 30% exact and 70% non-collinear Slater exchange, whose spin part is scaled where a transition metal's spin would otherwise change. In tests that scaling itself lowered a state by up to 0.14 eV (2% of an ionisation energy), and which states had it isn't recorded. The shift can also miss much of a degenerate level's lowering, which matters most in small radicals of heavy metals. Adiabatic values and thresholds are for 0 K, with the same unscaled zero-point energies. Vertical ones have none. An affinity is positive where the anion lies below the neutral.", "neutrals_whose_search_was_refined_in_PBE0-D3(BJ)_in_dft": ["SiH2(NHtBu)2", "SiH(NHtBu)2", "SiH2(NHtBu)", "NHtBu"]}, "checks_against_measurements": ["On 58 measured vertical ionisation energies of main-group molecules (all closed-shell, and mostly halides, hydrides and organics), ωB97M-V is off by a mean of 0.14 eV (1.3%), which passes the limit of 3% that was set beforehand, as do its trends. It had no case like this one, so this counts as unchecked.", "On 34 measured adiabatic ionisation energies of main-group molecules (mostly small hydrides, halides and alkyls, and none of Ga, In, Sn or Zn), ωB97M-V is off by a mean of 0.16 eV (1.6%), which passes the limit of 3% that was set beforehand, as do its trends. It had no case like this one, so this counts as unchecked.", "On 16 measured thresholds of dissociative ionisation (of halomethanes, three hydrides and three carbonyls), ωB97M-V is off by a mean of 0.25 eV (2.1%), which passes the limit of 3% that was set beforehand, as do its trends. It had no case like this one, so this counts as unchecked.", "Vertical affinities and the other thresholds have no check of their own."], "check_of_the_search": "120 of these molecules, of up to 25 atoms, were drawn at random and calculated again from other starts, with twice the search. Of 63 main-group ones, 59 kept their ionisation energies and adiabatic affinity within 0.05 eV (about 0.5% of an ionisation energy), and in 1 a value changed by over 0.2 eV or only one search found the ion. Of 57 with a transition metal, 54 kept their ionisation energies and adiabatic affinity within 0.05 eV (about 0.5% of an ionisation energy), and in none a value changed by over 0.2 eV or only one search found the ion.", "check_in_a_second_code": "Psi4 1.11 repeated ωB97M-V's single points for 56 small molecules drawn at random, from its own first guess and with no search for the electronic state. Of 99 adiabatic ionisation energies and affinities, 88 agree within 0.02 eV (about 0.2% of an ionisation energy, or 1% of an affinity), and 9 differ by over 0.1 eV. In 8 of those Psi4's total energies are the higher, as they would be if it stopped in a higher state. The median difference is 0.3 meV. ", "ionisation": {"vertical_ionisation_energy": {"eV": {"ωB97M-V": 8.42, "PBE0-D3(BJ)": 7.99, "r²SCAN-D4": 7.75, "B2GP-PLYP-D3(BJ)": 8.22}, "agreement": "They agree on its sign, and span 0.67 eV (8% of ωB97M-V's).", "of_which_eV": {"spin–orbit": 0.0}}, "adiabatic_ionisation_energy": {"eV": {"ωB97M-V": 7.97, "PBE0-D3(BJ)": 7.72, "r²SCAN-D4": 7.57, "B2GP-PLYP-D3(BJ)": 7.93}, "agreement": "They agree on its sign, and span 0.40 eV (5% of ωB97M-V's).", "of_which_eV": {"zero-point": -0.02, "spin–orbit": 0.0}}, "the_ion's_relaxation_from_the_neutral's_structure_in_ωB97M-V_eV": -0.42, "the_orbital_that_is_emptied_in_ωB97M-V": {"percent_on": {"N 2p": 76, "C 2p": 12, "H 1s": 6}, "rms_radius_Å": 2.1, "without_that_electron_it_is_a": "doublet"}}, "attachment": {"notes": ["At the neutral's structure, SiH2(NHtBu)2⁻ isn't bound in these calculations, so no vertical affinity is given.", "No form of SiH2(NHtBu)2⁻ was found that holds its electron and lies less than 1 eV above SiH2(NHtBu)2, in ωB97X-D3(BJ) and without zero-point energy."]}, "breaking": {"a_threshold_is": "The least energy that an electron has to bring, for two parts at rest in their lowest forms. An ion can appear later than that, since no barrier or rate of breaking is calculated, and attachment happens only at the molecule's resonances, which aren't calculated either. A negative threshold means that the step gives out energy. To break a bond into neutrals or an ion pair, an electron usually has to excite the molecule first, which can take several eV more than the energy given. Only the breaks that are listed were calculated, and another, such as one within a ligand or the loss of H2 or HX, may need less.", "breaks": [{"parts": [{"species": "SiH(NHtBu)2", "name": "bis(tert-butylamido)hydridosilicon", "spins": {"SiH(NHtBu)2": "doublet", "SiH(NHtBu)2⁺": "singlet", "SiH(NHtBu)2⁻": "singlet"}, "in_ωB97M-V_eV": {"adiabatic ionisation energy": 5.1, "adiabatic electron affinity": 1.1}}, {"species": "H", "name": "hydrogen atom", "spins": {"H": "doublet", "H⁺": "singlet", "H⁻": "singlet"}, "in_ωB97M-V_eV": {"adiabatic ionisation energy": 13.45, "adiabatic electron affinity": 0.76}}], "thresholds": [{"bond dissociation energy at 0 K": "SiH2(NHtBu)2 → SiH(NHtBu)2 + H", "eV": {"ωB97M-V": 4.02, "PBE0-D3(BJ)": 3.75, "r²SCAN-D4": 3.75, "B2GP-PLYP-D3(BJ)": 3.89}, "agreement": "They agree on its sign, and span 0.27 eV (7% of ωB97M-V's).", "of_which_eV": {"zero-point": -0.27, "spin–orbit": 0.0}}, {"dissociative ionisation": "e⁻ + SiH2(NHtBu)2 → SiH(NHtBu)2⁺ + H + 2 e⁻", "eV": {"ωB97M-V": 9.12, "PBE0-D3(BJ)": 9.0, "r²SCAN-D4": 9.04, "B2GP-PLYP-D3(BJ)": 9.0}, "agreement": "They agree on its sign, and span 0.12 eV (1% of ωB97M-V's).", "of_which_eV": {"zero-point": -0.19, "spin–orbit": 0.0}, "dissociation_energy_of_SiH2(NHtBu)2⁺_into_these_in_ωB97M-V_eV": 1.15}, {"dissociative ionisation": "e⁻ + SiH2(NHtBu)2 → SiH(NHtBu)2 + H⁺ + 2 e⁻", "eV": {"ωB97M-V": 17.48, "PBE0-D3(BJ)": 17.39, "r²SCAN-D4": 17.36, "B2GP-PLYP-D3(BJ)": 17.46}, "agreement": "They agree on its sign, and span 0.12 eV (1% of ωB97M-V's).", "of_which_eV": {"zero-point": -0.27, "spin–orbit": 0.0}, "dissociation_energy_of_SiH2(NHtBu)2⁺_into_these_in_ωB97M-V_eV": 9.51}, {"dissociative attachment": "e⁻ + SiH2(NHtBu)2 → SiH(NHtBu)2⁻ + H", "eV": {"ωB97M-V": 2.92, "PBE0-D3(BJ)": 2.86, "r²SCAN-D4": 2.89, "B2GP-PLYP-D3(BJ)": 2.97}, "agreement": "They agree on its sign, and span 0.11 eV (4% of ωB97M-V's).", "of_which_eV": {"zero-point": -0.34, "spin–orbit": 0.0}}, {"dissociative attachment": "e⁻ + SiH2(NHtBu)2 → SiH(NHtBu)2 + H⁻", "eV": {"ωB97M-V": 3.26, "PBE0-D3(BJ)": 3.17, "r²SCAN-D4": 3.08, "B2GP-PLYP-D3(BJ)": 3.38}, "agreement": "They agree on its sign, and span 0.30 eV (9% of ωB97M-V's).", "of_which_eV": {"zero-point": -0.27, "spin–orbit": 0.0}}, {"ion pair": "e⁻ + SiH2(NHtBu)2 → SiH(NHtBu)2⁺ + H⁻ + e⁻", "eV": {"ωB97M-V": 8.36, "PBE0-D3(BJ)": 8.42, "r²SCAN-D4": 8.36, "B2GP-PLYP-D3(BJ)": 8.49}, "agreement": "They agree on its sign, and span 0.13 eV (2% of ωB97M-V's).", "of_which_eV": {"zero-point": -0.19, "spin–orbit": 0.0}}]}, {"parts": [{"species": "SiH2(NHtBu)", "name": "(tert-butylamido)dihydridosilicon", "spins": {"SiH2(NHtBu)": "doublet", "SiH2(NHtBu)⁺": "singlet", "SiH2(NHtBu)⁻": "singlet"}, "in_ωB97M-V_eV": {"adiabatic ionisation energy": 6.11, "adiabatic electron affinity": 1.17}}, {"species": "NHtBu", "name": "tert-butylaminyl radical", "spins": {"NHtBu": "doublet", "NHtBu⁺": "singlet", "NHtBu⁻": "singlet"}, "in_ωB97M-V_eV": {"adiabatic ionisation energy, to NHtBu⁺ (rearranged)": 4.91, "adiabatic electron affinity": 0.74}, "notes": ["NHtBu⁺ has 1 stretched or broken C–C bond (2.46 Å) and 1 new C–N contact at a bonding distance (1.47 Å).", "In the search's def2-SVP, the lowest form with the neutral's bonds is a triplet 4.4 eV higher, which may not be a minimum."]}], "thresholds": [{"bond dissociation energy at 0 K": "SiH2(NHtBu)2 → SiH2(NHtBu) + NHtBu", "eV": {"ωB97M-V": 4.36, "PBE0-D3(BJ)": 4.08, "r²SCAN-D4": 3.94, "B2GP-PLYP-D3(BJ)": 4.27}, "agreement": "They agree on its sign, and span 0.42 eV (10% of ωB97M-V's).", "of_which_eV": {"zero-point": -0.19, "spin–orbit": 0.0}}, {"dissociative ionisation": "e⁻ + SiH2(NHtBu)2 → SiH2(NHtBu)⁺ + NHtBu + 2 e⁻", "eV": {"ωB97M-V": 10.47, "PBE0-D3(BJ)": 10.36, "r²SCAN-D4": 10.27, "B2GP-PLYP-D3(BJ)": 10.39}, "agreement": "They agree on its sign, and span 0.20 eV (2% of ωB97M-V's).", "of_which_eV": {"zero-point": -0.14, "spin–orbit": 0.0}, "dissociation_energy_of_SiH2(NHtBu)2⁺_into_these_in_ωB97M-V_eV": 2.5}, {"dissociative ionisation": "e⁻ + SiH2(NHtBu)2 → SiH2(NHtBu) + NHtBu⁺ (rearranged) + 2 e⁻", "eV": {"ωB97M-V": 9.27, "PBE0-D3(BJ)": 9.02, "r²SCAN-D4": 8.98, "B2GP-PLYP-D3(BJ)": 9.19}, "agreement": "They agree on its sign, and span 0.29 eV (3% of ωB97M-V's).", "of_which_eV": {"zero-point": -0.08, "spin–orbit": 0.0}, "dissociation_energy_of_SiH2(NHtBu)2⁺_into_these_in_ωB97M-V_eV": 1.31}, {"dissociative attachment": "e⁻ + SiH2(NHtBu)2 → SiH2(NHtBu)⁻ + NHtBu", "eV": {"ωB97M-V": 3.19, "PBE0-D3(BJ)": 3.09, "r²SCAN-D4": 2.99, "B2GP-PLYP-D3(BJ)": 3.29}, "agreement": "They agree on its sign, and span 0.30 eV (9% of ωB97M-V's).", "of_which_eV": {"zero-point": -0.25, "spin–orbit": 0.0}}, {"dissociative attachment": "e⁻ + SiH2(NHtBu)2 → SiH2(NHtBu) + NHtBu⁻", "eV": {"ωB97M-V": 3.63, "PBE0-D3(BJ)": 3.47, "r²SCAN-D4": 3.31, "B2GP-PLYP-D3(BJ)": 3.54}, "agreement": "They agree on its sign, and span 0.32 eV (9% of ωB97M-V's).", "of_which_eV": {"zero-point": -0.25, "spin–orbit": 0.0}}, {"ion pair": "e⁻ + SiH2(NHtBu)2 → SiH2(NHtBu)⁻ + NHtBu⁺ (rearranged) + e⁻", "eV": {"ωB97M-V": 8.1, "PBE0-D3(BJ)": 8.04, "r²SCAN-D4": 8.03, "B2GP-PLYP-D3(BJ)": 8.21}, "agreement": "They agree on its sign, and span 0.18 eV (2% of ωB97M-V's).", "of_which_eV": {"zero-point": -0.14, "spin–orbit": 0.0}}]}], "notes": ["In ωB97M-V the lowest dissociative ionisation here is e⁻ + SiH2(NHtBu)2 → SiH(NHtBu)2⁺ + H + 2 e⁻, at 9.12 eV. Another is lower in r²SCAN-D4.", "In ωB97M-V the lowest dissociative attachment here is e⁻ + SiH2(NHtBu)2 → SiH(NHtBu)2⁻ + H, at 2.92 eV. It's the lowest in the other methods too."]}, "structures": [{"species": "SiH2(NHtBu)2", "spin": "singlet", "in_ωB97X-D3(BJ)": {"parts": [{"part": "Si", "count": 1, "Hirshfeld_charge_e": 0.36}, {"part": "H", "count": 2, "distances_Å": {"Si–H": 1.487}, "Hirshfeld_charge_e": -0.09}, {"part": "NHtBu", "count": 2, "distances_Å": {"Si–N": 1.72}, "Hirshfeld_charge_e": -0.09}], "angles_degrees": {"H–Si–H": [110], "H–Si–N": [102, 112, 113], "N–Si–N": [117]}, "zero_point_energy_eV": 8.087, "atoms_Å": "Si 0.000 0.000 0.000; H 0.109 -1.472 -0.178; H -1.067 0.550 -0.884; C -0.685 2.566 1.656; C -0.970 1.261 2.407; C -2.489 1.061 2.529; C -0.341 1.325 3.806; N -0.375 0.137 1.673; H -1.115 3.420 2.203; H 0.396 2.730 1.547; H -1.137 2.553 0.652; H -2.714 0.119 3.056; H -2.962 1.885 3.089; H -2.948 1.009 1.529; H -0.775 2.145 4.401; H 0.746 1.483 3.732; H -0.513 0.383 4.351; H -0.485 -0.741 2.161; C 3.076 1.705 1.017; C 2.788 0.691 -0.103; C 3.017 -0.729 0.425; C 3.720 0.954 -1.293; N 1.399 0.812 -0.566; H 2.883 2.732 0.667; H 2.426 1.507 1.882; H 4.126 1.649 1.348; H 2.363 -0.940 1.286; H 2.811 -1.475 -0.358; H 4.060 -0.849 0.757; H 3.553 1.966 -1.699; H 3.530 0.227 -2.097; H 4.777 0.882 -0.993; H 1.240 1.641 -1.119"}}, {"species": "SiH2(NHtBu)2⁺", "spin": "doublet", "⟨S²⟩_in_ωB97M-V": 0.76, "starts_relaxed": {"by the learned potential": 36, "by DFT": 3}, "in_ωB97X-D3(BJ)": {"parts": [{"part": "Si", "count": 1, "Hirshfeld_charge_e": 0.47, "Hirshfeld_spin": 0.04}, {"part": "H", "count": 2, "distances_Å": {"Si–H": 1.47}, "Hirshfeld_charge_e": -0.04, "Hirshfeld_spin": 0.01}, {"part": "NHtBu", "count": 1, "distances_Å": {"Si–N": 1.681}, "Hirshfeld_charge_e": 0.1, "Hirshfeld_spin": 0.09}, {"part": "NHtBu", "count": 1, "distances_Å": {"Si–N": 1.848}, "Hirshfeld_charge_e": 0.52, "Hirshfeld_spin": 0.87}], "angles_degrees": {"H–Si–H": [115], "H–Si–N": [100, 105, 112, 117], "N–Si–N": [106]}, "zero_point_energy_eV": 8.064, "atoms_Å": "Si 0.000 0.000 0.000; H 0.324 -1.387 -0.363; H -0.976 0.661 -0.883; C -0.584 2.611 1.613; C -0.862 1.316 2.381; C -2.374 1.071 2.478; C -0.236 1.387 3.776; N -0.235 0.178 1.655; H -1.048 3.464 2.129; H 0.498 2.810 1.550; H -1.015 2.585 0.598; H -2.581 0.126 3.002; H -2.865 1.884 3.033; H -2.827 1.016 1.476; H -0.682 2.207 4.357; H 0.850 1.558 3.715; H -0.410 0.452 4.333; H -0.060 -0.625 2.244; C 3.281 1.755 1.038; C 2.908 0.712 -0.046; C 3.092 -0.711 0.473; C 3.746 0.966 -1.321; N 1.525 0.961 -0.405; H 3.120 2.785 0.683; H 2.691 1.588 1.950; H 4.348 1.636 1.275; H 2.484 -0.891 1.373; H 2.835 -1.458 -0.292; H 4.145 -0.861 0.749; H 3.617 1.995 -1.690; H 3.475 0.260 -2.119; H 4.807 0.822 -1.072; H 1.397 1.892 -0.809"}}], "run_times": ["ωB97X-D3(BJ) relaxations of a neutral species, with its vibrations, and its single points in four functionals and with spin–orbit coupling, and its ions at that structure, its Hartree–Fock orbitals and its dipole in small fields, in PySCF, 2 runs (32 to 33 atoms): 1,898 to 2,328 s each on 16 vCPUs (AMD EPYC).", "search over the ions' shapes, conformers and spins, with the learned potential OrbMol-v2, 4 runs (15 to 33 atoms): 86 to 439 s each on 4 vCPUs (AMD EPYC, Intel Xeon).", "ωB97X-D3(BJ) relaxations of a cation, with its vibrations, and its single points in four functionals and with spin–orbit coupling, in PySCF, 2 runs (32 to 33 atoms): 1,654 to 3,033 s each on 16 vCPUs (AMD EPYC).", "ωB97X-D3(BJ) relaxations of an anion, in PySCF (33 atoms): 576 s on 16 vCPUs (AMD EPYC).", "ωB97X-D3(BJ) relaxations of an anion, with its vibrations, and its single points in four functionals and with spin–orbit coupling, in PySCF (32 atoms): 1,424 s on 16 vCPUs (AMD EPYC).", "ωB97X-D3(BJ) relaxations of a neutral species, with its vibrations, and its single points in four functionals and with spin–orbit coupling, and its ions at that structure, its Hartree–Fock orbitals and its dipole in small fields, in PySCF, 2 runs (1 to 15 atoms): 6 to 925 s each on 4 vCPUs (AMD EPYC).", "ωB97X-D3(BJ) relaxations of a cation, with its vibrations, and its single points in four functionals and with spin–orbit coupling, in PySCF, 2 runs (1 to 15 atoms): 4 to 662 s each on 4 vCPUs (AMD EPYC).", "ωB97X-D3(BJ) relaxations of an anion, with its vibrations, and its single points in four functionals and with spin–orbit coupling, in PySCF, 2 runs (1 to 15 atoms): 4 to 408 s each on 4 vCPUs (AMD EPYC).", "ωB97X-D3(BJ) relaxations of a neutral species, with its vibrations, and its single points in four functionals and with spin–orbit coupling, and its ions at that structure, its Hartree–Fock orbitals and its dipole in small fields, in PySCF (18 atoms): 794 s on 8 vCPUs (AMD EPYC).", "ωB97X-D3(BJ) relaxations of a cation, with its vibrations, and its single points in four functionals and with spin–orbit coupling, in PySCF (18 atoms): 393 s on 8 vCPUs (AMD EPYC).", "ωB97X-D3(BJ) relaxations of an anion, with its vibrations, and its single points in four functionals and with spin–orbit coupling, in PySCF (18 atoms): 548 s on 8 vCPUs (AMD EPYC)."]}